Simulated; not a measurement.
{"material": "amorphous SiO₂/largely crystalline HfO₂ with an oxide layer of 50% Dy and 50% Sr", "family": "dipole layers between amorphous silica and largely crystalline hafnia", "design": {"dopant": "Dy", "codopant": "Sr", "share": 50}, "added_cations_1e14_per_cm2": {"Dy": 3.63, "Sr": 3.63}, "method": "Learned potentials made this structure. NEP89 quenched the two films, and PET-MAD relaxed them, and then, with every mass set to 25 u, melted the middle of the stack at 5000 K, held it at 3200 K for 4.5 ps, cooled it to 1400 K in 9 ps and then to 100 K, and relaxed it. r²SCAN in our DFT code at 500 eV (PAW, Γ point, dipole correction) then relaxed it for up to 12 steps, towards 0.12 eV/Å. Atoms tagged 0 stayed where the potentials put them, and those tagged 2 moved as one body. The undoped stacks' and crystalline oxides' values were calculated beforehand in our DFT code, with the same PAW files. A threshold shift is the vacuum step of a blank, which is the same stack with a layer of HfO₂, less this stack's. The learned potential is poor for open 4f shells, so it melted Y in place of Dy, and only the DFT relaxation tells the two apart. There Dy is trivalent, with its 4f electrons held in the core, so their levels are left out of the gap.", "check_against_measurements": "This method missed its check: for six elements, differences between mean shifts were 0.32 V off, where 0.25 was allowed and predicting no change gives 0.44. That supports a large change's direction, and not its size. The other quantities are unchecked. Measured with Dy alone, in other stacks: about −0.25 V from a 1 nm cap, of which an unknown share reached the interface (Van Elshocht et al., Journal of Vacuum Science and Technology B 27, 209, 2009). Measured with Sr alone, in other stacks: the most negative of five caps of unknown dose (Kirsch et al., Applied Physics Letters, 2008), whose shifts were 0.25 to 0.6 V in size (Sivasubramani et al., VLSI Symposium 2007).", "limits": "There is no silicon channel, gate metal or fixed charge, and the layer was put at the interface by hand. The potentials have no explicit long-range electrostatics. PET-MAD's energies favour large dipoles more than r²SCAN's do, so it probably exaggerates differences between layers. The slab's free faces can set its gap. The melt's height is fixed by an assumed volume for each oxide, which the added thickness mostly repeats.", "note": "This is one small glass. Its step scatters from glass to glass by 0.6 to 1.2 V, depending on the layer, so only the mean of many is a prediction. A state's shares are as our DFT code divides it among the atoms, and another division would give other shares.", "caution": "Some of these results are doubtful; see the notes after them.", "zero_of_the_shifts": "The blank only adds HfO₂ to HfO₂, which should shift nothing, yet its vacuum step lies 0.26 ± 0.05 V from that of the stack with no layer, for an unknown cause. So the zero of these shifts is unsure by about that much, and those from the blank were mostly more negative than the measured ones.", "threshold_shift_of_all_cells_V": {"mean": -0.905, "standard_error": 0.085, "cells": 127, "mean_from_the_stack_with_no_layer": -0.65}, "r2SCAN": {"vacuum_step_hafnia_less_silica_eV": -0.632, "slab_gap_eV": 3.603, "highest_filled_state_shares": {"O": 0.96, "Si": 0.0, "Hf": 0.03, "Dy": 0.01, "Sr": 0.0}, "lowest_empty_state_shares": {"O": 0.39, "Si": 0.0, "Hf": 0.59, "Dy": 0.0, "Sr": 0.02}, "threshold_shift_V": -0.957, "largest_force_left_eV_per_angstrom": 0.097, "dopants": {"Dy": {"effective_coordination_number": 5.18, "oxygen_bond_angstrom": 2.244, "share_of_its_oxygens_on_Si": 0.58, "share_of_its_oxygens_on_Hf": 0.63}, "Sr": {"effective_coordination_number": 6.31, "oxygen_bond_angstrom": 2.594, "share_of_its_oxygens_on_Si": 0.24, "share_of_its_oxygens_on_Hf": 0.84}}, "Si_O_Si_bridges": 41, "oxygens_on_one_Si": 14, "O_O_bonds": 0}, "structure_from_the_learned_potentials": {"cell_angstrom": [10.5, 10.5, 29.0], "elements": "O Si O O Si O O O O O O O Si Si O O Si Si O O Si O O O O O O Si Si O Si Si O Si Si Si O Si O O O Si Si O O O O O Si Si O O Si Si O O O O O O Si O O O O Si O O O O Si O O O O Hf O O Hf O O O O O O O Hf O O O O O O Hf O O O O Hf O O O Hf Hf O O Hf Hf O O O O O O O O Hf O Hf O Hf Hf O Hf O Hf O Hf O Hf Hf O Hf O O Hf O Hf Hf O O Hf O Hf Dy O Dy O O O Dy Sr Sr O O O O O Sr Sr Dy O", "tags": "111010100010011100000100100111111011000101011111000100100001010010110010122222112211112221212122112212111122211111121222122221212111212122211211111111111111111111", "positions_angstrom": [[1.465, 2.552, 12.335], [1.835, 6.639, 11.228], [0.294, 1.333, 10.359], [10.174, 3.996, 5.309], [5.059, 4.456, 12.214], [6.128, 1.006, 5.786], [5.99, 3.31, 12.889], [4.032, 7.667, 8.41], [0.287, 7.834, 7.624], [8.171, 8.088, 7.974], [4.025, 4.566, 13.483], [9.475, 1.37, 5.7], [5.433, 10.312, 6.681], [3.242, 4.23, 9.648], [9.576, 8.66, 9.975], [9.883, 8.897, 12.507], [9.619, 8.668, 8.374], [2.504, 10.096, 6.942], [2.319, 4.42, 5.687], [2.261, 8.677, 6.14], [0.765, 8.012, 6.08], [6.829, 7.099, 10.015], [1.303, 0.606, 6.569], [10.314, 9.224, 5.469], [8.474, 6.843, 11.936], [5.412, 8.695, 6.363], [7.575, 3.194, 5.61], [1.653, 7.506, 14.121], [4.493, 0.426, 10.995], [4.49, 4.073, 10.715], [6.868, 1.021, 15.909], [9.358, 2.194, 10.397], [9.811, 3.725, 9.881], [4.936, 7.294, 7.106], [6.874, 7.041, 11.651], [1.723, 1.967, 10.864], [6.409, 2.52, 7.913], [6.594, 1.3, 8.974], [6.242, 6.45, 7.553], [2.452, 5.472, 10.317], [8.523, 5.543, 8.532], [9.678, 7.814, 11.356], [10.264, 0.127, 6.353], [8.116, 1.436, 9.555], [2.28, 2.949, 9.735], [5.164, 0.289, 12.441], [5.415, 1.594, 16.493], [5.55, 1.428, 10.229], [9.132, 2.937, 6.017], [0.816, 5.0, 5.941], [6.099, 10.469, 8.164], [2.484, 8.002, 10.607], [6.217, 2.586, 6.288], [9.75, 4.507, 8.406], [1.894, 6.385, 12.878], [9.269, 3.171, 7.621], [0.504, 5.069, 7.539], [4.152, 6.164, 6.229], [0.719, 6.55, 5.376], [4.518, 9.486, 10.258], [3.755, 4.588, 6.46], [8.008, 0.782, 17.011], [2.544, 9.824, 8.534], [3.454, 4.271, 8.024], [0.263, 6.684, 10.967], [7.463, 6.754, 8.546], [5.91, 5.82, 12.076], [8.825, 2.126, 11.916], [3.888, 0.28, 6.54], [4.923, 3.544, 5.961], [3.356, 8.719, 9.438], [9.679, 10.195, 7.816], [3.662, 9.824, 15.544], [2.924, 2.437, 21.671], [0.199, 2.429, 21.866], [4.328, 7.678, 22.162], [2.957, 0.68, 23.622], [8.208, 0.681, 23.623], [0.406, 7.653, 16.907], [7.435, 5.313, 18.195], [0.192, 5.925, 21.87], [8.202, 4.18, 23.637], [0.108, 7.645, 14.762], [5.19, 7.788, 15.693], [1.312, 9.58, 16.953], [2.075, 4.257, 18.856], [9.575, 4.176, 22.162], [2.952, 4.177, 23.632], [0.518, 0.674, 23.681], [9.491, 9.054, 17.545], [2.916, 5.923, 21.674], [3.316, 3.471, 16.199], [8.166, 5.923, 21.676], [8.896, 5.854, 19.368], [8.175, 2.439, 21.676], [0.199, 9.424, 21.863], [4.162, 0.79, 20.07], [4.24, 7.687, 20.112], [1.666, 2.428, 23.254], [8.205, 7.676, 23.627], [6.871, 0.138, 19.553], [5.764, 7.683, 23.691], [5.172, 3.384, 15.038], [3.312, 1.125, 16.186], [9.692, 0.383, 19.872], [4.356, 4.232, 19.986], [4.328, 4.18, 22.161], [6.917, 2.431, 23.258], [5.445, 9.428, 21.87], [9.501, 4.174, 20.059], [9.584, 10.438, 14.858], [6.113, 4.89, 15.852], [9.407, 7.735, 20.035], [1.989, 7.368, 18.322], [7.977, 7.046, 15.77], [0.514, 7.677, 23.686], [3.269, 6.01, 19.325], [5.768, 0.68, 23.684], [9.58, 7.674, 22.159], [5.761, 4.18, 23.69], [5.32, 9.407, 19.494], [4.334, 0.682, 22.158], [2.953, 7.676, 23.629], [6.912, 5.929, 23.262], [5.45, 2.432, 21.869], [3.291, 2.602, 19.645], [5.442, 5.931, 21.875], [3.531, 8.16, 16.798], [2.923, 9.427, 21.673], [8.451, 9.406, 19.305], [10.186, 0.444, 16.623], [3.978, 9.618, 18.099], [1.665, 9.424, 23.254], [1.35, 1.563, 15.61], [8.175, 9.427, 21.674], [1.327, 3.373, 17.146], [0.511, 4.175, 23.688], [9.585, 0.676, 22.156], [6.915, 9.428, 23.256], [0.683, 4.335, 15.54], [2.434, 1.695, 18.077], [1.661, 5.924, 23.258], [6.719, 8.187, 18.571], [6.394, 6.626, 16.941], [8.475, 8.564, 14.295], [4.404, 6.446, 17.771], [2.152, 3.556, 14.114], [2.251, 7.074, 15.599], [10.104, 2.393, 17.441], [6.733, 10.341, 14.738], [4.802, 9.11, 13.876], [8.743, 4.61, 15.907], [1.732, 9.759, 19.486], [6.546, 8.268, 12.657], [7.169, 2.372, 14.96], [3.778, 1.888, 14.359], [2.908, 0.832, 11.065], [10.068, 6.038, 17.732], [0.891, 0.184, 13.261], [8.163, 2.29, 19.192], [7.056, 1.465, 12.892], [2.428, 8.776, 13.515]]}, "structure_after_r2SCAN": {"cell_angstrom": [10.5, 10.5, 29.0], "elements": "O Si O O Si O O O O O O O Si Si O O Si Si O O Si O O O O O O Si Si O Si Si O Si Si Si O Si O O O Si Si O O O O O Si Si O O Si Si O O O O O O Si O O O O Si O O O O Si O O O O Hf O O Hf O O O O O O O Hf O O O O O O Hf O O O O Hf O O O Hf Hf O O Hf Hf O O O O O O O O Hf O Hf O Hf Hf O Hf O Hf O Hf O Hf Hf O Hf O O Hf O Hf Hf O O Hf O Hf Dy O Dy O O O Dy Sr Sr O O O O O Sr Sr Dy O", "tags": "111010100010011100000100100111111011000101011111000100100001010010110010122222112211112221212122112212111122211111121222122221212111212122211211111111111111111111", "positions_angstrom": [[1.471, 2.484, 12.237], [1.86, 6.568, 11.131], [0.33, 1.332, 10.201], [10.174, 3.996, 5.309], [5.193, 4.527, 12.155], [6.128, 1.006, 5.786], [6.175, 3.393, 12.749], [4.032, 7.667, 8.41], [0.287, 7.834, 7.624], [8.171, 8.088, 7.974], [4.148, 4.572, 13.407], [9.475, 1.37, 5.7], [5.433, 10.312, 6.681], [3.336, 4.19, 9.637], [9.602, 8.65, 9.965], [10.008, 8.811, 12.436], [9.619, 8.668, 8.374], [2.504, 10.096, 6.942], [2.319, 4.42, 5.687], [2.261, 8.677, 6.14], [0.765, 8.012, 6.08], [6.819, 7.124, 9.987], [1.303, 0.606, 6.569], [10.314, 9.224, 5.469], [8.562, 6.714, 11.794], [5.412, 8.695, 6.363], [7.575, 3.194, 5.61], [1.873, 7.476, 13.946], [4.504, 0.418, 10.953], [4.632, 4.165, 10.645], [7.036, 1.068, 15.774], [9.41, 2.191, 10.355], [9.848, 3.732, 9.866], [4.936, 7.294, 7.106], [6.992, 7.078, 11.605], [1.753, 1.901, 10.78], [6.409, 2.52, 7.913], [6.594, 1.3, 8.974], [6.242, 6.45, 7.553], [2.472, 5.385, 10.266], [8.523, 5.543, 8.532], [9.745, 7.738, 11.295], [10.264, 0.127, 6.353], [8.097, 1.437, 9.588], [2.463, 2.848, 9.717], [5.253, 0.327, 12.356], [5.587, 1.591, 16.402], [5.464, 1.456, 10.135], [9.132, 2.937, 6.017], [0.816, 5.0, 5.941], [6.099, 10.469, 8.164], [2.467, 7.947, 10.526], [6.217, 2.586, 6.288], [9.75, 4.507, 8.406], [1.931, 6.299, 12.766], [9.269, 3.171, 7.621], [0.504, 5.069, 7.539], [4.152, 6.164, 6.229], [0.719, 6.55, 5.376], [4.528, 9.444, 10.273], [3.755, 4.588, 6.46], [8.221, 0.849, 16.839], [2.544, 9.824, 8.534], [3.454, 4.271, 8.024], [0.3, 6.611, 10.827], [7.463, 6.754, 8.546], [5.924, 5.975, 12.109], [8.942, 2.141, 11.878], [3.888, 0.28, 6.54], [4.923, 3.544, 5.961], [3.356, 8.713, 9.428], [9.679, 10.195, 7.816], [3.788, 9.858, 15.19], [3.372, 2.668, 21.25], [0.646, 2.66, 21.444], [4.776, 7.91, 21.74], [3.404, 0.912, 23.201], [8.656, 0.912, 23.201], [0.702, 7.829, 16.682], [7.745, 5.439, 17.949], [0.64, 6.157, 21.449], [8.65, 4.411, 23.215], [0.382, 7.798, 14.611], [5.476, 7.9, 15.441], [1.574, 9.836, 16.698], [2.391, 4.47, 18.606], [10.023, 4.407, 21.74], [3.4, 4.409, 23.21], [0.966, 0.905, 23.259], [9.703, 9.165, 17.099], [3.364, 6.154, 21.252], [3.545, 3.479, 16.148], [8.614, 6.155, 21.254], [9.244, 6.049, 19.026], [8.623, 2.671, 21.254], [0.647, 9.655, 21.441], [4.591, 1.044, 19.649], [4.632, 7.926, 19.701], [2.114, 2.66, 22.832], [8.653, 7.908, 23.205], [7.199, 0.341, 19.284], [6.212, 7.915, 23.27], [5.316, 3.421, 14.952], [3.459, 1.072, 16.077], [10.065, 0.571, 19.353], [4.751, 4.456, 19.586], [4.776, 4.411, 21.739], [7.365, 2.663, 22.837], [5.893, 9.659, 21.448], [9.914, 4.38, 19.655], [9.788, 10.643, 14.638], [6.314, 4.943, 15.672], [9.807, 7.966, 19.606], [2.31, 7.587, 18.07], [8.205, 7.051, 15.488], [0.962, 7.908, 23.264], [3.562, 6.19, 19.04], [6.216, 0.911, 23.262], [10.028, 7.906, 21.737], [6.209, 4.411, 23.268], [5.625, 9.66, 19.088], [4.782, 0.913, 21.736], [3.401, 7.908, 23.207], [7.36, 6.16, 22.84], [5.897, 2.664, 21.447], [3.679, 2.815, 19.229], [5.89, 6.163, 21.453], [3.825, 8.264, 16.544], [3.371, 9.658, 21.251], [8.747, 9.615, 18.902], [10.403, 0.652, 16.392], [4.234, 9.89, 17.69], [2.113, 9.655, 22.832], [1.56, 1.704, 15.407], [8.623, 9.658, 21.252], [1.524, 3.552, 16.965], [0.959, 4.407, 23.266], [10.033, 0.907, 21.734], [7.363, 9.66, 22.834], [0.98, 4.477, 15.32], [2.511, 1.809, 17.934], [2.109, 6.155, 22.836], [7.014, 8.418, 18.183], [6.653, 6.682, 16.678], [8.66, 8.741, 14.246], [4.687, 6.561, 17.475], [2.311, 3.464, 13.954], [2.531, 7.146, 15.411], [10.228, 2.645, 17.083], [6.928, 10.392, 14.61], [4.957, 9.031, 13.606], [9.024, 4.686, 15.578], [2.008, 10.019, 19.167], [6.844, 8.395, 12.526], [7.302, 2.42, 14.838], [3.975, 1.927, 14.257], [2.899, 0.732, 11.058], [10.406, 6.155, 17.386], [1.162, 0.069, 13.171], [8.398, 2.548, 18.836], [7.155, 1.49, 12.806], [2.692, 8.649, 13.216]]}, "notes_on_the_results": {"known_limit": "Where our DFT code holds a lanthanide's 4f shell in the core, it uses pslibrary's PAW files with an added f projector. That projector was set by agreement with VASP, so a repeat in VASP isn't wholly independent. "}, "run_times": ["melt and quench of 2 cells with the learned potential PET-MAD, 64 runs (162 atoms): 2,756 to 5,917 s each on 4 vCPUs (AMD EPYC, Intel Xeon).", "r²SCAN relaxation in our DFT code, 128 runs (162 atoms): 117 to 657 s each on 16 vCPUs (AMD EPYC, Intel Xeon).", "HSE06 single point in our DFT code, 3 runs (162 atoms): 577 to 1,061 s each on 16 vCPUs (AMD EPYC, Intel Xeon)."]}